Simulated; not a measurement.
{"formula": "Ti2Ta8Ru", "space_group": "C2/m", "property": "Mössbauer parameters", "of": {"nucleus": "99Ru"}, "method": {"name": "r²SCAN", "program": "dft", "known_error": "In our tests its isomer shifts missed 11 measured ones by 0.06 mm/s on average, of a range of 1.9."}, "notes": ["The parameters are for atoms at rest. Velocities are for the γ ray of 89.4 keV. The coupling is eQVzz, for the excited level's tabulated quadrupole moment Q of +231 mb (Stone, IAEA, INDC(NDS)-0833, 2021).", "The hyperfine field rests on the calculated magnetic order, leaves out its orbital and dipolar parts, which can be as large, and isn't given as a value. In our tests on two oxides, with parallel spins, it was 0.9 and 2.9 times the measured one.", "The isomer shift is against Ru metal, from the density at the nucleus by a straight line that is fitted to the measured shifts of 11 sites. Four of those are complex ions, which we calculated in salts of our own choice. We haven't compared this nucleus's calculated couplings with measured ones.", "Spin–orbit coupling is left out, which can move the gradients at and beside Ta. In our tests it moved some heavy elements' by next to nothing, and Bi's in Bi₂Se₃ by over half.", "The gradients are those of the magnetic state, whose order, uneven filling of the orbitals or slight distortion can give a site a gradient or an asymmetry that the structure's symmetry forbids."], "caution": "The crystal's structure or ground state is in some doubt; see the notes after the results.", "structure": {"cell": {"a": 15.359, "b": 4.588, "c": 5.407, "beta": 90.01}, "sites": [["Ti", "4i", 0.36, 0, 0.8137], ["Ta", "4i", 0.089, 0, 0.442], ["Ta", "4i", 0.1766, 0, 0.9076], ["Ta", "4i", 0.2719, 0, 0.3574], ["Ta", "4i", 0.4558, 0, 0.2675], ["Ru", "2a", 0, 0, 0]], "relaxed_in": "r²SCAN", "starting_structure": "a calculated one from the Alexandria database"}, "values": {"sites": {"Ru": {"isomer_shift_mm_per_s": 0.07, "quadrupole_coupling_mm_per_s": 0.08, "Vzz_1e21_V_per_m2": 1.02, "asymmetry": 0.66, "Vzz_axis": "at 21° to its shortest bond (to Ta)", "contact_hyperfine_field_T": null}}}, "ground_state": {"method": "r²SCAN", "program": "dft", "energy_above_hull_meV_per_atom": 84, "magnetic_order": "antiferromagnetic", "kind_of_order_is_decided_in_this_method": false}, "notes_on_the_results": {"notes": ["At Ru the calculation gives a contact hyperfine field of zero.", "By Löwdin's projections, Ru's d orbitals hold 7.29 electrons, and dxy + dx²−y² − (dxz + dyz)/2 − dz² is +0.01, with z along the axis of Vzz. These counts move charge from anions to cations, so they compare only between sites with like neighbours, and to about 0.03 electron. A positive imbalance makes Vzz more positive, but uneven p orbitals, which aren't counted, often outweigh it.", "The remaining notes are on the crystal's structure and ground state.", "The magnetic order is undecided, since the lowest states are too close to rank with confidence. DFT often gives a metal weak moments that the real one lacks, so this one's may not be real."]}, "run_times": {"this_property": ["r²SCAN single point with electric field gradients, 2 runs (11 atoms, spin-polarised): 2.0 min (480 k-points) and 5.0 min (1,050 k-points) on 16 vCPUs (AMD EPYC).", "r²SCAN single point (11 atoms, 480 k-points, spin-polarised): 2.5 min on 16 vCPUs (AMD EPYC).", "Together these used 2.5 vCPU-hours."]}}